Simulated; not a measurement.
{"formula": "TaVSe4", "space_group": "C2/m", "property": "altermagnetism and spin splitting", "method": {"name": "r²SCAN+rVV10", "program": "dft", "known_error": "Its classing of a given order agreed with a second analysis for all 137 antiferromagnets in our tests, so it is as sure as the calculated order and structure."}, "notes": ["The values leave out spin–orbit coupling.", "The remaining notes are on the crystal's structure and ground state.", "Without a U, r²SCAN+rVV10 can turn an insulating sulfide or selenide with moments into a metal, as r²SCAN did GaV₄S₈ in our tests, though most such metals had no gap in HSE06 either.", "r²SCAN+rVV10 can give a metal moments that are too large, or that the real one lacks, and can choose the wrong order."], "structure": {"cell": {"a": 13.8, "b": 3.474, "c": 6.067, "beta": 115.69}, "sites": [["Ta", "2a", 0, 0, 0], ["V", "2d", 0, 0.5, 0.5], ["Se", "4i", 0.125, 0, 0.4605], ["Se", "4i", 0.3721, 0, 0.0441]], "relaxed_in": "r²SCAN+rVV10", "starting_structure": "a calculated one from the Alexandria database"}, "values": {"is_altermagnet": false, "largest_spin_moment_within_a_sphere_μB": 1.59}, "ground_state": {"method": "r²SCAN+rVV10", "program": "dft", "energy_above_hull_meV_per_atom": 2, "magnetic_order": "antiferromagnetic"}, "notes_on_the_results": {"notes": ["In the calculated order, spins are parallel out to 3.47 Å, and opposed in all of the V–V pairs at 6.07 Å and in none at 6.95 Å. The real crystal's pattern can be another.", "It isn't an altermagnet, since a translation takes one spin's atoms to the other's, which makes the two spins' bands the same at every k-point. None of the orders that were searched is one."]}}